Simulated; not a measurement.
{"formula": "NdNiGa2", "space_group": "Cmmm", "property": "electric field gradients and quadrupole couplings", "method": {"name": "r²SCAN", "program": "our DFT code", "known_error": "In our tests on 74 crystals, 83 quadrupole couplings of various elements lay typically 10% from the measured ones, and within 25% four times in five, though small ones can be far off."}, "notes": ["The gradients are for atoms at rest. Vzz is the tensor's principal value of largest size. A coupling is the size of eQVzz/h, for the isotope's tabulated quadrupole moment Q (Stone, IAEA, INDC(NDS)-0833, 2021). A site's number counts its element's sites in the structure's order.", "The gradient at Ni is less sure than the known error says. In our repeats of gradients over 0.3 × 10²¹ V/m² that passed our other checks, our DFT code's and VASP's sizes differed by over a quarter at 17 of 48 sites of Ni and 12 of 44 of Ir, against 4% of all others.", "In our tests on five metals of lanthanides with 4f in the core, each relaxed in both codes, our DFT code's and VASP's gradients at atoms other than the lanthanide and Pt differed by up to a quarter, and small ones and their asymmetries by more.", "Any hyperfine field from the 4f moments of Nd is left out.", "The remaining notes are on the crystal's structure and ground state.", "Nd is calculated as trivalent, with its 4f electrons held in the core, so their moment and levels are left out. Its PAW file is pslibrary's, regenerated with an added f projector that was set by agreement with VASP."], "caution": "Some of these results are doubtful; see the notes after them.", "values": {"sites": {"Nd": {"Vzz_1e21_V_per_m2": null}, "Ni": {"Vzz_1e21_V_per_m2": -2.84, "asymmetry": 0.11, "isotope": "61Ni", "quadrupole_coupling_size_MHz": 11.1, "highest_NQR_line_MHz": 5.57}, "Ga1": {"Vzz_1e21_V_per_m2": 10.2, "asymmetry": 0.38, "Vzz_axis": "along a", "isotope": "69Ga", "quadrupole_coupling_size_MHz": 42.3, "highest_NQR_line_MHz": 21.7}, "Ga2": {"Vzz_1e21_V_per_m2": 9.9, "asymmetry": 0.25, "Vzz_axis": "along c", "isotope": "69Ga", "quadrupole_coupling_size_MHz": 40.9, "highest_NQR_line_MHz": 20.7}, "Ga3": {"Vzz_1e21_V_per_m2": -5.25, "asymmetry": 0.92, "Vzz_axis": "along b (towards a neighbouring Ni)", "isotope": "69Ga", "quadrupole_coupling_size_MHz": 21.7, "highest_NQR_line_MHz": 12.3}}}, "structure": {"cell": {"a": 4.175, "b": 17.401, "c": 4.158}, "sites": [["Nd", "4i", 0, 0.358, 0], ["Ni", "4j", 0, 0.0724, 0.5], ["Ga", "2a", 0, 0, 0], ["Ga", "2c", 0.5, 0, 0.5], ["Ga", "4j", 0, 0.2092, 0.5]], "relaxed_in": "r²SCAN", "starting_structure": "a measured one from the Crystallography Open Database"}, "ground_state": {"method": "r²SCAN", "program": "our DFT code", "energy_above_hull_meV_per_atom": 0, "magnetic_order_without_4f_moments": "none"}, "notes_on_the_results": {"notes": ["In 10²¹ V/m², Vzz comes out as +5.31 (asymmetry 0.14) at Nd. That isn't given as a value, since the 4f electrons are frozen as a round shell, which leaves out their own gradient.", "By Löwdin's projections, Ga1's p orbital along the axis of Vzz holds 0.67 electrons, and the two across it 0.87 each on average; Ga2's p orbital along the axis of Vzz holds 0.67 electrons, and the two across it 0.87 each on average; Ga3's p orbital along the axis of Vzz holds 0.87 electrons, and the two across it 0.78 each on average. These counts move charge from anions to cations, so they compare only between sites with like neighbours, and to about 0.03 electron. In our tests such counts followed large changes of a gradient, but not always those of about 10%.", "At Ni, a coarser mesh of k-points may change the gradient by up to a quarter, or by 0.04 × 10²¹ V/m² where it is small.", "Where the asymmetry is near 1, Vzz's sign and axis say little.", "The remaining notes are on the crystal's structure and ground state.", "Learned potentials relaxed some other structures of this formula and put them higher, and DFT didn't calculate them, so one may still be lower."]}, "run_times": {"this_property": ["Our DFT code, r²SCAN single point with electric field gradients, 2 runs (8 atoms): 12 s (1,200 k-points) and 20 s (2,700 k-points) on 16 vCPUs (AMD EPYC).", "Our DFT code, r²SCAN single point (8 atoms, 576 k-points): 37 s on 4 vCPUs (AMD EPYC).", "Together these used 11 vCPU-minutes."]}}